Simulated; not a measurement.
{"material": "amorphous SiO₂/largely crystalline HfO₂ with an oxide layer of 75% Ho and 25% U", "family": "dipole layers between amorphous silica and largely crystalline hafnia", "design": {"dopant": "U", "codopant": "Ho", "share": 75}, "added_cations_1e14_per_cm2": {"Ho": 5.44, "U": 1.81}, "method": "Learned potentials made this structure. NEP89 quenched the two films, and PET-MAD relaxed them, and then, with every mass set to 25 u, melted the middle of the stack at 5000 K, held it at 3200 K for 4.5 ps, cooled it to 1400 K in 9 ps and then to 100 K, and relaxed it. r²SCAN in our DFT code at 500 eV (PAW, Γ point, dipole correction) then relaxed it for up to 12 steps, towards 0.12 eV/Å. Atoms tagged 0 stayed where the potentials put them, and those tagged 2 moved as one body. The undoped stacks' and crystalline oxides' values were calculated beforehand in our DFT code, with the same PAW files. A threshold shift is the vacuum step of a blank, which is the same stack with a layer of HfO₂, less this stack's. The learned potential is poor for open 4f shells, so it melted Y in place of Ho, and only the DFT relaxation tells the two apart. There Ho is trivalent, with its 4f electrons held in the core, so their levels are left out of the gap.", "check_against_measurements": "This method missed its check: for six elements, differences between mean shifts were 0.32 V off, where 0.25 was allowed and predicting no change gives 0.44. That supports a large change's direction, and not its size. The other quantities are unchecked. No measured shift was compared for Ho. No measured shift was compared for U.", "limits": "There is no silicon channel, gate metal or fixed charge, and the layer was put at the interface by hand. The potentials have no explicit long-range electrostatics. PET-MAD's energies favour large dipoles more than r²SCAN's do, so it probably exaggerates differences between layers. The slab's free faces can set its gap. The melt's height is fixed by an assumed volume for each oxide, which the added thickness mostly repeats.", "note": "This is one small glass. Its step scatters from glass to glass by 0.6 to 1.2 V, depending on the layer, so only the mean of many is a prediction. A state's shares are as our DFT code divides it among the atoms, and another division would give other shares.", "caution": "Some of these results are doubtful; see the notes after them.", "zero_of_the_shifts": "The blank only adds HfO₂ to HfO₂, which should shift nothing, yet its vacuum step lies 0.26 ± 0.05 V from that of the stack with no layer, for an unknown cause. So the zero of these shifts is unsure by about that much, and those from the blank were mostly more negative than the measured ones. This layer's mean shift is negative from the blank and positive from the stack with no layer, so the calculation doesn't show which way it moves a threshold.", "threshold_shift_of_all_cells_V": {"mean": -0.225, "standard_error": 0.073, "cells": 126, "mean_from_the_stack_with_no_layer": 0.042}, "r2SCAN": {"vacuum_step_hafnia_less_silica_eV": -1.3, "slab_gap_eV": 1.703, "highest_filled_state_shares": {"Si": 0.02, "O": 0.95, "Hf": 0.02, "Ho": 0.01, "U": 0.0}, "lowest_empty_state_shares": {"Si": 0.0, "O": 0.08, "Hf": 0.0, "Ho": 0.0, "U": 0.91}, "threshold_shift_V": -0.118, "largest_force_left_eV_per_angstrom": 0.078, "dopants": {"Ho": {"effective_coordination_number": 5.13, "oxygen_bond_angstrom": 2.244, "share_of_its_oxygens_on_Si": 0.64, "share_of_its_oxygens_on_Hf": 0.44}, "U": {"effective_coordination_number": 4.98, "oxygen_bond_angstrom": 2.066, "share_of_its_oxygens_on_Si": 0.15, "share_of_its_oxygens_on_Hf": 0.62}}, "Si_O_Si_bridges": 39, "oxygens_on_one_Si": 18, "O_O_bonds": 0}, "structure_from_the_learned_potentials": {"cell_angstrom": [10.5, 10.5, 30.0], "elements": "Si O O Si Si Si Si O O Si Si O Si O O O O O O Si O O Si O O O O Si O Si O Si O O O O O O Si O O O Si O Si O Si Si O Si O Si Si O O Si O O O O O O O Si O Si O O O O O O O O O Hf Hf Hf O O O Hf O Hf O Hf O Hf Hf Hf O O O Hf O O Hf Hf O O Hf Hf O O O Hf O O Hf O O Hf O O O O O Hf Hf O O Hf O O Hf O O Hf Hf O O O O O O O O O O O Hf O O O O O O Ho O O Ho O Ho O O O O Ho U O Ho O Ho U O O O", "tags": "00011000001101010111011001100101111101110100111110001101111001001010101012121222221222212211211211212121112211121121212211221222211121121121112211111111111111111111111", "positions_angstrom": [[0.76, 0.581, 6.18], [4.452, 4.374, 8.346], [8.65, 3.185, 7.07], [3.37, 2.135, 11.408], [9.065, 5.72, 10.116], [4.683, 7.5, 6.88], [5.706, 1.906, 6.273], [0.191, 9.733, 6.887], [2.17, 0.05, 5.528], [8.631, 1.666, 6.48], [5.354, 6.984, 11.979], [4.699, 6.774, 10.484], [9.533, 9.768, 8.03], [3.919, 9.696, 12.321], [4.379, 6.017, 6.267], [0.872, 7.77, 14.75], [1.183, 1.844, 7.106], [0.018, 8.73, 11.664], [6.213, 8.329, 11.699], [4.961, 8.922, 15.575], [5.341, 3.475, 6.008], [2.203, 8.117, 10.314], [7.259, 3.706, 16.041], [3.704, 10.429, 7.783], [3.813, 7.754, 8.236], [0.203, 4.805, 14.077], [10.319, 6.774, 9.889], [9.352, 4.511, 7.673], [2.787, 3.875, 6.37], [9.98, 8.3, 15.423], [4.206, 8.718, 5.89], [4.856, 0.252, 13.061], [10.297, 9.972, 9.43], [6.357, 5.954, 12.73], [5.022, 10.299, 14.634], [5.726, 10.161, 9.673], [7.197, 1.58, 5.73], [7.686, 6.55, 9.584], [3.236, 4.295, 9.456], [4.007, 6.759, 12.944], [8.646, 0.603, 7.723], [2.182, 3.268, 14.84], [1.56, 3.396, 7.317], [2.054, 3.38, 8.862], [3.369, 7.17, 9.665], [8.85, 4.219, 15.914], [0.798, 7.48, 10.938], [0.734, 1.224, 12.857], [10.097, 0.801, 11.758], [7.62, 7.162, 8.028], [9.89, 1.242, 5.487], [4.726, 0.668, 8.813], [6.544, 9.778, 11.071], [1.816, 2.164, 11.953], [8.622, 8.436, 8.025], [9.722, 9.98, 10.946], [3.551, 3.766, 10.998], [3.836, 1.409, 10.01], [4.252, 1.772, 12.724], [9.582, 4.357, 9.269], [0.354, 4.46, 7.038], [1.336, 6.628, 12.19], [4.675, 0.869, 5.553], [4.265, 4.461, 6.722], [1.475, 10.498, 13.515], [3.661, 10.243, 6.158], [2.578, 5.759, 9.536], [8.454, 5.859, 7.444], [9.296, 9.711, 15.243], [5.608, 1.663, 7.89], [8.956, 5.324, 11.637], [6.298, 7.531, 7.142], [2.038, 7.056, 18.477], [6.409, 1.66, 24.51], [7.178, 3.49, 18.902], [4.971, 1.659, 22.985], [3.234, 10.411, 20.412], [10.226, 5.155, 22.98], [6.083, 10.408, 22.698], [8.854, 5.154, 24.449], [3.557, 6.915, 22.505], [10.221, 1.659, 22.982], [9.88, 3.526, 18.899], [4.968, 8.661, 22.99], [3.555, 10.412, 22.502], [7.556, 10.408, 24.082], [8.815, 3.399, 22.497], [3.398, 6.949, 20.345], [7.559, 6.907, 24.083], [7.56, 3.404, 24.081], [9.834, 10.411, 18.748], [2.14, 1.67, 20.599], [3.598, 8.664, 24.462], [0.753, 5.084, 19.124], [0.624, 5.34, 16.966], [8.809, 6.909, 22.498], [5.909, 8.661, 18.961], [8.526, 10.406, 20.331], [1.157, 8.66, 24.51], [9.971, 5.109, 20.875], [2.306, 6.909, 24.087], [8.563, 3.452, 20.407], [6.092, 3.408, 22.689], [4.643, 1.757, 20.797], [7.329, 6.916, 18.65], [3.311, 3.423, 20.375], [0.842, 3.407, 22.69], [6.415, 5.155, 24.51], [0.724, 1.692, 19.085], [6.743, 4.07, 14.547], [8.905, 7.068, 15.186], [2.308, 3.407, 24.084], [4.858, 1.656, 17.349], [2.959, 5.738, 15.203], [0.835, 6.909, 22.696], [7.404, 8.698, 20.481], [0.833, 10.41, 22.696], [8.53, 6.947, 20.434], [2.304, 10.41, 24.086], [8.85, 8.659, 24.453], [9.954, 8.709, 20.766], [1.977, 7.017, 16.357], [3.599, 1.66, 24.459], [3.564, 3.406, 22.501], [5.983, 5.206, 19.119], [6.084, 6.91, 22.699], [1.162, 5.156, 24.51], [10.22, 8.66, 22.982], [4.975, 5.156, 22.986], [2.207, 5.246, 20.509], [7.329, 1.609, 20.457], [2.145, 8.598, 20.54], [8.806, 10.41, 22.496], [4.729, 5.237, 20.859], [1.826, 10.41, 18.816], [6.41, 8.658, 24.513], [5.608, 9.07, 17.033], [6.564, 4.96, 16.902], [1.157, 1.662, 24.511], [4.705, 8.556, 20.837], [0.692, 8.696, 19.071], [0.068, 8.179, 16.998], [3.603, 5.158, 24.455], [8.849, 1.654, 24.455], [4.757, 6.898, 18.814], [8.134, 9.783, 10.773], [5.8, 7.711, 14.923], [2.199, 4.958, 13.186], [10.427, 2.106, 13.98], [7.42, 5.238, 20.617], [2.382, 8.604, 13.272], [9.913, 1.648, 20.753], [8.406, 5.41, 13.607], [4.731, 10.34, 19.135], [7.308, 10.428, 18.536], [7.352, 2.186, 16.568], [1.897, 3.374, 18.783], [5.184, 5.773, 14.72], [0.433, 3.417, 15.564], [0.126, 1.842, 16.945], [8.757, 0.517, 16.809], [9.936, 6.778, 18.999], [8.801, 6.146, 17.136], [5.907, 1.718, 18.807], [4.65, 3.656, 18.908], [6.291, 0.336, 12.272], [3.346, 8.442, 15.659]]}, "structure_after_r2SCAN": {"cell_angstrom": [10.5, 10.5, 30.0], "elements": "Si O O Si Si Si Si O O Si Si O Si O O O O O O Si O O Si O O O O Si O Si O Si O O O O O O Si O O O Si O Si O Si Si O Si O Si Si O O Si O O O O O O O Si O Si O O O O O O O O O Hf Hf Hf O O O Hf O Hf O Hf O Hf Hf Hf O O O Hf O O Hf Hf O O Hf Hf O O O Hf O O Hf O O Hf O O O O O Hf Hf O O Hf O O Hf O O Hf Hf O O O O O O O O O O O Hf O O O O O O Ho O O Ho O Ho O O O O Ho U O Ho O Ho U O O O", "tags": "00011000001101010111011001100101111101110100111110001101111001001010101012121222221222212211211211212121112211121121212211221222211121121121112211111111111111111111111", "positions_angstrom": [[0.76, 0.581, 6.18], [4.452, 4.374, 8.346], [8.65, 3.185, 7.07], [3.34, 2.216, 11.336], [9.071, 5.736, 10.087], [4.683, 7.5, 6.88], [5.706, 1.906, 6.273], [0.191, 9.733, 6.887], [2.17, 0.05, 5.528], [8.631, 1.666, 6.48], [5.335, 7.087, 11.935], [4.687, 6.819, 10.457], [9.533, 9.768, 8.03], [3.909, 9.872, 12.221], [4.379, 6.017, 6.267], [0.834, 8.014, 14.567], [1.183, 1.844, 7.106], [0.023, 8.8, 11.639], [6.167, 8.441, 11.69], [4.936, 9.149, 15.376], [5.341, 3.475, 6.008], [2.193, 8.18, 10.277], [7.282, 3.974, 15.876], [3.704, 10.429, 7.783], [3.813, 7.754, 8.236], [0.31, 5.043, 13.974], [10.304, 6.818, 9.852], [9.352, 4.511, 7.673], [2.787, 3.875, 6.37], [9.932, 8.587, 15.189], [4.206, 8.718, 5.89], [4.858, 0.437, 12.937], [10.305, 10.006, 9.42], [6.351, 6.091, 12.696], [5.057, 10.539, 14.499], [5.725, 10.152, 9.622], [7.197, 1.58, 5.73], [7.677, 6.554, 9.581], [3.217, 4.337, 9.425], [3.985, 6.86, 12.883], [8.646, 0.603, 7.723], [2.23, 3.47, 14.626], [1.56, 3.396, 7.317], [2.054, 3.38, 8.862], [3.346, 7.201, 9.651], [8.858, 4.511, 15.7], [0.777, 7.544, 10.889], [0.695, 1.356, 12.772], [10.027, 0.881, 11.725], [7.62, 7.162, 8.028], [9.89, 1.242, 5.487], [4.726, 0.668, 8.813], [6.543, 9.853, 11.023], [1.78, 2.202, 11.809], [8.622, 8.436, 8.025], [9.706, 10.042, 10.923], [3.526, 3.855, 10.973], [3.856, 1.465, 9.976], [4.241, 1.94, 12.65], [9.582, 4.357, 9.269], [0.354, 4.46, 7.038], [1.34, 6.718, 12.133], [4.675, 0.869, 5.553], [4.265, 4.461, 6.722], [1.433, 10.644, 13.461], [3.661, 10.243, 6.158], [2.55, 5.797, 9.502], [8.454, 5.859, 7.444], [9.24, 9.99, 14.963], [5.608, 1.663, 7.89], [8.991, 5.36, 11.611], [6.298, 7.531, 7.142], [2.012, 7.436, 18.24], [6.363, 2.061, 24.244], [7.158, 3.893, 18.65], [4.925, 2.06, 22.718], [3.221, 10.793, 20.14], [10.18, 5.555, 22.714], [6.037, 10.808, 22.431], [8.808, 5.554, 24.182], [3.511, 7.315, 22.238], [10.175, 2.059, 22.715], [9.848, 3.9, 18.63], [4.922, 9.061, 22.724], [3.509, 10.813, 22.235], [7.51, 10.808, 23.816], [8.769, 3.799, 22.23], [3.357, 7.334, 20.083], [7.513, 7.307, 23.816], [7.514, 3.804, 23.814], [9.822, 10.793, 18.497], [2.122, 2.055, 20.346], [3.552, 9.065, 24.196], [0.717, 5.452, 18.902], [0.573, 5.697, 16.757], [8.763, 7.309, 22.231], [5.89, 9.036, 18.734], [8.489, 10.788, 20.073], [1.111, 9.06, 24.243], [9.94, 5.485, 20.615], [2.26, 7.309, 23.82], [8.528, 3.826, 20.146], [6.046, 3.808, 22.422], [4.627, 2.148, 20.513], [7.317, 7.284, 18.395], [3.296, 3.808, 20.103], [0.797, 3.807, 22.423], [6.369, 5.555, 24.244], [0.704, 2.062, 18.859], [6.715, 4.234, 14.392], [8.876, 7.329, 14.972], [2.262, 3.807, 23.817], [4.851, 2.056, 17.053], [2.978, 5.95, 15.13], [0.789, 7.309, 22.43], [7.374, 9.078, 20.255], [0.787, 10.81, 22.429], [8.5, 7.336, 20.178], [2.258, 10.81, 23.82], [8.804, 9.059, 24.186], [9.923, 9.099, 20.501], [1.94, 7.289, 16.15], [3.553, 2.06, 24.192], [3.518, 3.806, 22.234], [5.962, 5.591, 18.894], [6.038, 7.31, 22.432], [1.116, 5.557, 24.243], [10.174, 9.06, 22.716], [4.929, 5.557, 22.719], [2.186, 5.626, 20.257], [7.325, 1.993, 20.178], [2.109, 8.984, 20.286], [8.76, 10.81, 22.229], [4.695, 5.613, 20.591], [1.812, 10.789, 18.564], [6.364, 9.058, 24.246], [5.56, 9.367, 16.824], [6.581, 5.294, 16.65], [1.111, 2.063, 24.244], [4.656, 8.965, 20.561], [0.661, 9.076, 18.828], [-0.034, 8.524, 16.775], [3.557, 5.558, 24.188], [8.803, 2.054, 24.189], [4.732, 7.267, 18.57], [8.132, 9.793, 10.74], [5.784, 7.924, 14.764], [2.364, 5.149, 13.078], [10.434, 2.332, 13.857], [7.39, 5.628, 20.382], [2.344, 8.785, 13.101], [9.889, 2.034, 20.498], [8.358, 5.601, 13.52], [4.722, 10.744, 18.853], [7.294, 10.765, 18.278], [7.386, 2.477, 16.457], [1.875, 3.747, 18.521], [5.205, 5.969, 14.697], [0.489, 3.692, 15.393], [0.122, 2.139, 16.708], [8.774, 0.784, 16.57], [9.922, 7.146, 18.766], [8.814, 6.456, 16.928], [5.889, 2.098, 18.514], [4.638, 4.029, 18.625], [6.286, 0.492, 12.138], [3.322, 8.69, 15.398]]}, "notes_on_the_results": {"known_limit": "Where our DFT code holds a lanthanide's 4f shell in the core, it uses pslibrary's PAW files with an added f projector. That projector was set by agreement with VASP, so a repeat in VASP isn't wholly independent. "}, "run_times": ["melt and quench of 2 cells with the learned potential PET-MAD, 64 runs (167 atoms): 2,405 to 5,706 s each on 4 vCPUs (AMD EPYC, Intel Xeon).", "r²SCAN relaxation in our DFT code, 128 runs (167 atoms): 357 to 2,439 s each on 16 vCPUs (AMD EPYC, Intel Xeon).", "HSE06 single point in our DFT code, 4 runs (167 atoms): 671 to 1,507 s each on 16 vCPUs (AMD EPYC, Intel Xeon)."]}